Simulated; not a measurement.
{"formula": "Sc2ZrAlN", "space_group": "P4/mmm", "property": "Bader charges", "method": {"name": "r²SCAN, with Bader's analysis of the density", "program": "our DFT code", "known_error": "In our tests on over 100 crystals, our DFT code's and VASP's mean charges of an element differed by 0.01 e in the median, and by about 0.3 e at most, in perchlorates, where our DFT code's match a calculation with all the electrons."}, "notes": ["A Bader charge is not an oxidation state: in a salt it's usually smaller, and in an alloy it also counts how the atoms share the space.", "Our own script averages the atoms' charges, and gives any maximum of the density on a bond between two like atoms of a non-metal or metalloid to those atoms.", "Electrons between the atoms, as in an electride, count as an atom's unless the density has a maximum there."], "values": {"mean_charges_e": {"Sc": 1.44, "Zr": 1.15, "Al": -1.94, "N": -2.08}, "mean_basin_volumes_Å3": {"Sc": 11.7, "Zr": 17.4, "Al": 31.7, "N": 13.5}}, "structure": {"cell": {"a": 4.384, "c": 4.469}, "sites": [["Sc", "2e", 0, 0.5, 0.5], ["Zr", "1a", 0, 0, 0], ["Al", "1c", 0.5, 0.5, 0], ["N", "1b", 0, 0, 0.5]], "relaxed_in": "r²SCAN", "starting_structure": "a calculated one from the Alexandria database"}, "ground_state": {"method": "r²SCAN", "program": "our DFT code", "energy_above_hull_meV_per_atom": 36, "magnetic_order": "none"}, "run_times": {"this_property": ["Our DFT code, r²SCAN single point with Bader charges (5 atoms, 1,008 k-points): 12 s on 4 vCPUs (AMD EPYC)."]}}